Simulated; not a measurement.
{"formula": "Ca3IrO6", "space_group": "P2_1/c", "property": "surface energy and band edges", "of": {"face": "(0 1 0)", "termination": "O, with O at 0.57 Å beneath it as cut"}, "method": {"name": "r²SCAN on a slab, with HSE06 for the band edges that are marked so", "program": "dft", "known_error": "Magnets with a gap are untested, and on ten faces of other crystals ionisation energies were on average 0.8 eV too low in r²SCAN and 0.4 eV off in HSE06, and up to 1.7 and 1.1 too low."}, "notes": ["The slab was started in the crystal's magnetic order, and no other was tried at the face.", "The band edges are the crystal's own, and leave out the face's states in the gap.", "The moments are sizes, for each element's outermost atoms, however deep those lie. Each is within a sphere whose radius is about 0.4 of its atom's shortest bond, so a change in that bond at the face changes the value by that alone.", "The cut isn't flat, but goes round some atoms.", "The cut breaks 27.3 Ca–O (2.26 to 2.93 Å) bonds per nm², for the two new faces together.", "The slab's atoms weren't shaken in DFT, so any distortion that orders the orbitals at the face may have been missed. In our tests with a U on six faces whose ions have a choice of orbitals, shaking lowered two surface energies, by 12 and 23%.", "The slab is bare and stoichiometric. A learned potential (PET-OMat) chose its cut and starting positions, from which r²SCAN relaxed it, with its middle held. A reconstruction may have been missed.", "The values leave out spin–orbit coupling.", "The remaining notes are on the crystal's structure and ground state.", "The magnetic orders were compared without spin–orbit coupling, which is strong on Ir, and can change which is lowest.", "r²SCAN can choose the wrong magnetic order, or give one to a crystal that really has none."], "caution": "Some of these results are doubtful; see the notes after them.", "values": {"surface_energy_J_per_m2": 1.26, "ionisation_energy_eV": 5.72, "electron_affinity_eV": 5.06, "ionisation_energy_hse06_eV": 6.69, "electron_affinity_hse06_eV": 4.86, "gap_at_face_eV": 0.14, "filled_surface_states_above_valence_top_eV": 0.51, "tensile_surface_stress_averaged_over_directions_N_per_m": -0.2, "outer_atoms_move_out_from_slab_middle_A": {"O": -0.17}, "moment_within_spheres_of_topmost_atoms_μB": {"Ir": 1.01}, "their_moment_within_spheres_in_the_crystal_μB": {"Ir": 1.17}}, "structure": {"cell": {"a": 5.518, "b": 5.807, "c": 9.688, "beta": 124.67}, "sites": [["Ca", "2a", 0, 0, 0], ["Ca", "4e", 0.2636, 0.0617, 0.7456], ["Ir", "2d", 0.5, 0, 0.5], ["O", "4e", 0.1586, 0.0515, 0.2738], ["O", "4e", 0.2679, 0.6779, 0.0519], ["O", "4e", 0.4003, 0.2235, 0.0694]], "relaxed_in": "r²SCAN", "starting_structure": "a calculated one from the Open Quantum Materials Database", "slab": {"atoms": 120, "thickness_A": 17.4, "surface_cell": {"a": 7.97, "b": 11.04, "gamma": 90.1}}}, "ground_state": {"method": "r²SCAN", "program": "dft", "energy_above_hull_meV_per_atom": 0, "magnetic_order": "antiferromagnetic"}, "notes_on_the_results": {"notes": ["The surface stress isn't converged with thickness: a thinner slab gives -0.7 N/m.", "The remaining notes are on the crystal's structure and ground state.", "Without a U, the gap in r²SCAN of a compound with moments on an open d shell can be several times too narrow."]}, "run_times": {"this_property": ["The learned potential PET-OMat, first guess at the structure, which DFT may not use (40 atoms): 12 s on 4 vCPUs (AMD EPYC).", "The learned potential PET-OMat, screening and relaxations of candidate slabs, 5 runs: from 2.0 min (at most 96 atoms, 1 face) to 14 min (at most 200 atoms, 8 faces) on 16 vCPUs, summing to 29 min.", "r²SCAN relaxation in a fixed cell, 7 runs (spin-polarised, cell with vacuum): from 76 s (80 atoms, 6 k-points, 6 steps) to 2.9 min (120 atoms, 6 k-points, 6 steps) on 16 vCPUs (AMD EPYC), summing to 15 min.", "r²SCAN single point, 16 runs (spin-polarised): from 21 s (40 atoms, 80 k-points) to 8.6 min (120 atoms, 16 k-points, cell with vacuum) on 16 vCPUs, summing to 45 min.", "r²SCAN single point (120 atoms, 49 k-points, spin-polarised, cell with vacuum): 53 min on 32 vCPUs (AMD EPYC).", "r²SCAN single point with band energies, 5 runs (spin-polarised): from 10 s (40 atoms, 16 k-points, bands at 1 k-point) to 12 min (120 atoms, 16 k-points, bands at 20 k-points, cell with vacuum) on 16 vCPUs, summing to 23 min.", "HSE06 single point (40 atoms, 16 k-points, spin-polarised): 44 s on 32 vCPUs (AMD EPYC).", "HSE06 single point, 3 runs (80 atoms, spin-polarised, cell with vacuum): from 2.5 min (4 k-points) to 8.4 min (6 k-points) on 16 vCPUs (AMD EPYC), summing to 19 min.", "Together these used 64 vCPU-hours.", "These runs were for 5 cuts of its faces together."]}}